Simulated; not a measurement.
{"formula": "SrY2Ag2", "space_group": "P4/mbm", "property": "orbital make-up of the electronic states", "method": {"name": "r²SCAN, with Löwdin's projections of the states", "program": "our DFT code", "known_error": "In our tests on 61 crystals, our DFT code and VASP agreed within 0.05 eV on a centre and 1 point on a share nine times in ten, but another choice of orbitals often changes a share by 10 to 60% of itself, and typically moves a centre by 0.1 eV, or by 0.3 for an early metal's d and 0.7 for a metal's p."}, "notes": ["Our DFT code projects the states on free atoms' orbitals, made orthogonal by Löwdin's method, and our own script averages over energy, so counts and shares are approximate.", "A shell's centre is the mean energy of the middle 80% of its filled states, over all its element's atoms, and its marks are the means around their 10% and 90% points. Its count includes its share of the bonds, so a formally empty shell has one too.", "Energies are from the Fermi level, and states are counted down to −12 eV, or −17 for Y 4d. A shell may have gaps between its marks, so its centre is a mean and needn't be a level. Weight in a distant band can pull a mark far out, and the centre too.", "Densities of states are of both spins, and are converged to about 5%, except beside narrow peaks and in dips. Those at the Fermi level are averaged over about 0.1 eV, so beside a steep edge they take in its tail.", "The rest of the states lies in shells that aren't named, such as most elements' outer s, or in no orbital, as between the atoms. Most metals' empty p shells aren't projected on, so their neighbours' counts and shares take in part of that weight.", "The empty d shell of Sr is projected on for the shares, and not for the counts.", "The d shells of Sr and Y are wide enough to take in part of the neighbours' states, so their weight in the filled states and at the Fermi level can be too high."], "values": {"filled_shells": {"Y 4d": {"electrons_per_atom": 2.1, "centre_eV": -1.47, "lower_mark_eV": -4.7, "upper_mark_eV": -0.1}, "Ag 4d": {"electrons_per_atom": 9.8, "centre_eV": -5.24, "lower_mark_eV": -5.6, "upper_mark_eV": -4.9}}, "states_at_the_fermi_level_per_eV_per_atom": 1.04, "mean_states_per_eV_per_atom_in_ranges_from_the_fermi_level": {"−1.5 to 0 eV": 0.61, "−0.3 to 0 eV": 0.85, "0 to 0.3 eV": 1.42, "0 to 1.5 eV": 1.24}, "shares_at_the_fermi_level_percent": {"Y 4d": 59, "Sr 4d": 18, "Ag 4d": 2, "the rest": 22}, "states_at_the_fermi_level_per_eV_per_atom_of_its_element": {"Sr 4d": 0.92, "Y 4d": 1.52, "Ag 4d": 0.044}}, "structure": {"cell": {"a": 8.466, "c": 3.97}, "sites": [["Sr", "2a", 0, 0, 0], ["Y", "4h", 0.1539, 0.6539, 0.5], ["Ag", "4g", 0.3723, 0.8723, 0]], "relaxed_in": "r²SCAN", "starting_structure": "a calculated one from the Alexandria database"}, "ground_state": {"method": "r²SCAN", "program": "our DFT code", "energy_above_hull_meV_per_atom": 134, "magnetic_order": "none"}, "notes_on_the_results": {"notes": ["Within 1.5 eV of the Fermi level the density of states, per eV and atom and averaged over about 0.1 eV, is highest (1.89) at +0.70 eV. It stays above half of that from +0.58 to +1.38 eV. Within 1.5 eV of the Fermi level it is lowest (0.27) at −1.15 eV."]}, "run_times": {"this_property": ["Our DFT code, r²SCAN single point with density of states, 2 runs (10 atoms, 225 k-points, 1,088-point k-mesh for the density of states): 20 to 31 s each on 16 vCPUs.", "Of these, the runs added for the analysis of the shells (methods run: r²SCAN) used 5.3 vCPU-minutes.", "Of these, the runs added for the analysis of the Fermi level (methods run: r²SCAN) used 8.3 vCPU-minutes.", "A calculation may also rest on runs that weren't added for it."]}}